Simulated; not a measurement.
{"formula": "C6H13Cl2CoN5O4", "space_group": "P-1", "property": "magnetic ground state among collinear orders", "method": {"name": "r²SCAN+rVV10", "program": "dft", "known_error": "On insulators without a U in our tests, it told rightly whether a magnet has a net moment or is an antiferromagnet in 124 of 135, missed measured ordered moments by 0.4 μB on average, and gave an order to 9 of 22 that really have none. Its competing phases and elements may have used any of our builds. Put on one zero, their energies agreed within 0.13 meV per atom in nine of ten, but about one magnetic run in fifty ended in another state."}, "notes": ["The moments are spins alone, and a site's is that within a sphere whose radius is about 0.4 of its atom's shortest bond.", "A label such as Cl1 counts that element's sites, in the structure's order.", "Without a U, the gap in r²SCAN+rVV10 of a compound with moments on an open d shell can be several times too narrow."], "caution": "Some of these results are doubtful; see the notes after them.", "structure": {"cell": {"a": 6.348, "b": 9.65, "c": 10.966, "alpha": 110.58, "beta": 96.63, "gamma": 105.78}, "sites": [["Co", "2i", 0.0816, 0.1386, 0.2967], ["C", "2i", 0.1843, 0.3444, 0.9106], ["C", "2i", 0.2267, 0.4891, 0.1533], ["C", "2i", 0.2467, 0.4903, 0.028], ["C", "2i", 0.2843, 0.6295, 0.2623], ["C", "2i", 0.3222, 0.6346, 0.0169], ["C", "2i", 0.3741, 0.7718, 0.1286], ["O", "2i", 0.0669, 0.8265, 0.5425], ["O", "2i", 0.2369, 0.1293, 0.1397], ["O", "2i", 0.2426, 0.3809, 0.3805], ["O", "2i", 0.3175, 0.5349, 0.6481], ["N", "2i", 0.0703, 0.1039, 0.7839], ["N", "2i", 0.1077, 0.1842, 0.708], ["N", "2i", 0.1172, 0.2004, 0.9114], ["N", "2i", 0.1808, 0.3359, 0.7855], ["N", "2i", 0.3563, 0.7657, 0.2476], ["H", "2i", 0.0107, 0.8485, 0.4664], ["H", "2i", 0.1632, 0.3806, 0.1662], ["H", "2i", 0.1764, 0.1306, 0.0539], ["H", "2i", 0.231, 0.862, 0.5617], ["H", "2i", 0.2488, 0.4306, 0.4768], ["H", "2i", 0.2659, 0.4673, 0.6957], ["H", "2i", 0.274, 0.6278, 0.6881], ["H", "2i", 0.2741, 0.6375, 0.3621], ["H", "2i", 0.337, 0.6417, 0.9219], ["H", "2i", 0.3932, 0.1336, 0.1449], ["H", "2i", 0.3987, 0.4071, 0.3711], ["H", "2i", 0.3938, 0.8716, 0.3288], ["H", "2i", 0.4322, 0.8876, 0.1274], ["Cl", "2i", 0.2452, 0.8436, 0.8326], ["Cl", "2i", 0.407, 0.1145, 0.4231]], "relaxed_in": "r²SCAN+rVV10", "starting_structure": "a measured one from the Crystallography Open Database"}, "values": {"magnetic_order": "antiferromagnetic", "kind_of_order_is_decided_in_this_method": true, "net_moment_μB_per_formula_unit": 0.0, "site_moments_μB": {"Co": [2.57, -2.57], "Cl1": [0.04, -0.04], "Cl2": [0.04, -0.04]}, "list_of_orders": [{"order": "the ground state's order (spins opposed in none of the Co–Co pairs at 5.94 Å, none at 6.00 Å, all at 6.35 Å and none at 7.02 Å)", "energy_meV_per_magnetic_atom": -1.6}, {"order": "spins opposed in none of the Co–Co pairs at 5.94 Å, none at 6.00 Å, all at 6.35 Å and all at 7.02 Å", "energy_meV_per_magnetic_atom": -1.6}, {"order": "spins opposed in all of the Co–Co pairs at 5.94 Å, none at 6.00 Å, all at 6.35 Å and all at 7.02 Å", "energy_meV_per_magnetic_atom": -1.6}, {"order": "spins opposed in all of the Co–Co pairs at 5.94 Å, none at 6.00 Å, all at 6.35 Å and none at 7.02 Å", "energy_meV_per_magnetic_atom": -1.6}, {"order": "parallel spins", "energy_meV_per_magnetic_atom": 0}]}, "ground_state": {"method": "r²SCAN+rVV10", "program": "dft", "energy_above_hull_meV_per_atom": 184}, "notes_on_the_results": {"notes": ["By their coarse meshes of k-points, the list's energies can be several meV off.", "Its volume ends 5% smaller than in the measured structure from which it began. The calculation leaves out thermal and zero-point expansion.", "Spins are parallel out to 6.00 Å, and opposed in all of the Co–Co pairs at 6.35 Å and in none at 7.02 Å. The spins form (110) layers 1.9 to 2.4 Å apart, two up and two down.", "This is the lowest state found from 17 collinear starts. The list's distances and energies, per Co, are from rougher runs with fewer k-points, on the structure relaxed from parallel spins. With the full k-points, and relaxed only where that promised a gain, this state lies 1.6 meV per Co below parallel spins. Relaxing this order promised next to no gain, so its structure is the one to which the parallel start relaxed. The list leaves out further states, from −1.2 up."]}}